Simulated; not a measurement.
{"formula": "ZnS", "space_group": "P3m1", "property": "electric field gradients and quadrupole couplings", "method": {"name": "r²SCAN", "program": "dft", "known_error": "In our tests on 74 crystals, 83 quadrupole couplings of various elements lay typically 10% from the measured ones, and within 25% four times in five, though small ones can be far off."}, "notes": ["The gradients are for atoms at rest. Vzz is the tensor's principal value of largest size. A coupling is the size of eQVzz/h, for the isotope's tabulated quadrupole moment Q (Stone, IAEA, INDC(NDS)-0833, 2021). A site's number counts its element's sites in the structure's order.", "The remaining notes are on the crystal's structure and ground state.", "The gap in r²SCAN is typically 20 to 30% too narrow, by our tests."], "values": {"sites": {"Zn1": {"Vzz_1e21_V_per_m2": 0.033, "asymmetry": 0.0, "Vzz_axis": "along c (towards a neighbouring S)", "isotope": "67Zn", "quadrupole_coupling_size_MHz": 0.098, "highest_NQR_line_MHz": 0.029}, "Zn2": {"Vzz_1e21_V_per_m2": 0.047, "asymmetry": 0.0, "Vzz_axis": "along c (towards a neighbouring S)", "isotope": "67Zn", "quadrupole_coupling_size_MHz": 0.139, "highest_NQR_line_MHz": 0.042}, "Zn3": {"Vzz_1e21_V_per_m2": 0.017, "asymmetry": 0.0, "Vzz_axis": "along c (towards a neighbouring S)", "isotope": "67Zn", "quadrupole_coupling_size_MHz": 0.051, "highest_NQR_line_MHz": 0.015}, "Zn4": {"Vzz_1e21_V_per_m2": 0.0}, "Zn5": {"Vzz_1e21_V_per_m2": 0.0}, "Zn6": {"Vzz_1e21_V_per_m2": 0.0}, "Zn7": {"Vzz_1e21_V_per_m2": 0.0}, "Zn8": {"Vzz_1e21_V_per_m2": 0.0}, "Zn9": {"Vzz_1e21_V_per_m2": -0.085, "asymmetry": 0.0, "Vzz_axis": "along c (towards a neighbouring S)", "isotope": "67Zn", "quadrupole_coupling_size_MHz": 0.251, "highest_NQR_line_MHz": 0.075}, "Zn10": {"Vzz_1e21_V_per_m2": 0.0}, "Zn11": {"Vzz_1e21_V_per_m2": 0.0}, "Zn12": {"Vzz_1e21_V_per_m2": 0.0}, "Zn13": {"Vzz_1e21_V_per_m2": 0.0}, "Zn14": {"Vzz_1e21_V_per_m2": 0.0}, "Zn15": {"Vzz_1e21_V_per_m2": 0.0}, "Zn16": {"Vzz_1e21_V_per_m2": -0.086, "asymmetry": 0.0, "Vzz_axis": "along c (towards a neighbouring S)", "isotope": "67Zn", "quadrupole_coupling_size_MHz": 0.254, "highest_NQR_line_MHz": 0.076}, "Zn17": {"Vzz_1e21_V_per_m2": 0.0}, "Zn18": {"Vzz_1e21_V_per_m2": 0.0}, "Zn19": {"Vzz_1e21_V_per_m2": 0.0}, "Zn20": {"Vzz_1e21_V_per_m2": 0.0}, "Zn21": {"Vzz_1e21_V_per_m2": 0.0}, "Zn22": {"Vzz_1e21_V_per_m2": 0.0}, "S1": {"Vzz_1e21_V_per_m2": 0.076, "asymmetry": 0.0, "isotope": "33S", "quadrupole_coupling_size_MHz": 0.128, "highest_NQR_line_MHz": 0.064}, "S2": {"Vzz_1e21_V_per_m2": 0.068, "asymmetry": 0.0, "isotope": "33S", "quadrupole_coupling_size_MHz": 0.113, "highest_NQR_line_MHz": 0.057}, "S3": {"Vzz_1e21_V_per_m2": 0.0}, "S4": {"Vzz_1e21_V_per_m2": 0.0}, "S5": {"Vzz_1e21_V_per_m2": 0.0}, "S6": {"Vzz_1e21_V_per_m2": 0.0}, "S7": {"Vzz_1e21_V_per_m2": 0.0}, "S8": {"Vzz_1e21_V_per_m2": 0.0}, "S9": {"Vzz_1e21_V_per_m2": 0.192, "asymmetry": 0.0, "isotope": "33S", "quadrupole_coupling_size_MHz": 0.322, "highest_NQR_line_MHz": 0.161}, "S10": {"Vzz_1e21_V_per_m2": 0.0}, "S11": {"Vzz_1e21_V_per_m2": 0.0}, "S12": {"Vzz_1e21_V_per_m2": 0.0}, "S13": {"Vzz_1e21_V_per_m2": 0.0}, "S14": {"Vzz_1e21_V_per_m2": 0.0}, "S15": {"Vzz_1e21_V_per_m2": 0.0}, "S16": {"Vzz_1e21_V_per_m2": 0.192, "asymmetry": 0.0, "isotope": "33S", "quadrupole_coupling_size_MHz": 0.322, "highest_NQR_line_MHz": 0.161}, "S17": {"Vzz_1e21_V_per_m2": 0.0}, "S18": {"Vzz_1e21_V_per_m2": 0.0}, "S19": {"Vzz_1e21_V_per_m2": 0.0}, "S20": {"Vzz_1e21_V_per_m2": 0.0}, "S21": {"Vzz_1e21_V_per_m2": 0.0}, "S22": {"Vzz_1e21_V_per_m2": 0.0}}}, "structure": {"cell": {"a": 3.811, "c": 68.465}, "sites": [["Zn", "1a", 0, 0, 0], ["Zn", "1a", 0, 0, 0.091], ["Zn", "1a", 0, 0, 0.182], ["Zn", "1a", 0, 0, 0.3183], ["Zn", "1a", 0, 0, 0.4547], ["Zn", "1a", 0, 0, 0.591], ["Zn", "1a", 0, 0, 0.7274], ["Zn", "1a", 0, 0, 0.8637], ["Zn", "1b", "1/3", "2/3", 0.0455], ["Zn", "1b", "1/3", "2/3", 0.2275], ["Zn", "1b", "1/3", "2/3", 0.3638], ["Zn", "1b", "1/3", "2/3", 0.5001], ["Zn", "1b", "1/3", "2/3", 0.6365], ["Zn", "1b", "1/3", "2/3", 0.7728], ["Zn", "1b", "1/3", "2/3", 0.9091], ["Zn", "1c", "2/3", "1/3", 0.1365], ["Zn", "1c", "2/3", "1/3", 0.2729], ["Zn", "1c", "2/3", "1/3", 0.4092], ["Zn", "1c", "2/3", "1/3", 0.5456], ["Zn", "1c", "2/3", "1/3", 0.6819], ["Zn", "1c", "2/3", "1/3", 0.8182], ["Zn", "1c", "2/3", "1/3", 0.9546], ["S", "1a", 0, 0, 0.0569], ["S", "1a", 0, 0, 0.1479], ["S", "1a", 0, 0, 0.2843], ["S", "1a", 0, 0, 0.4206], ["S", "1a", 0, 0, 0.5569], ["S", "1a", 0, 0, 0.6933], ["S", "1a", 0, 0, 0.8296], ["S", "1a", 0, 0, 0.9659], ["S", "1b", "1/3", "2/3", 0.0114], ["S", "1b", "1/3", "2/3", 0.1934], ["S", "1b", "1/3", "2/3", 0.3297], ["S", "1b", "1/3", "2/3", 0.466], ["S", "1b", "1/3", "2/3", 0.6024], ["S", "1b", "1/3", "2/3", 0.7387], ["S", "1b", "1/3", "2/3", 0.875], ["S", "1c", "2/3", "1/3", 0.1024], ["S", "1c", "2/3", "1/3", 0.2388], ["S", "1c", "2/3", "1/3", 0.3751], ["S", "1c", "2/3", "1/3", 0.5115], ["S", "1c", "2/3", "1/3", 0.6478], ["S", "1c", "2/3", "1/3", 0.7842], ["S", "1c", "2/3", "1/3", 0.9205]], "relaxed_in": "r²SCAN", "starting_structure": "a calculated one from the Materials Project"}, "ground_state": {"method": "r²SCAN", "program": "dft", "energy_above_hull_meV_per_atom": 0, "magnetic_order": "none"}, "notes_on_the_results": {"notes": ["At Zn4, Zn5, Zn6, Zn7, Zn8, Zn10, Zn11, Zn12, Zn13, Zn14, Zn15, Zn17, Zn18, Zn19, Zn20, Zn21, Zn22, S3, S4, S5, S6, S7, S8, S10, S11, S12, S13, S14, S15, S17, S18, S19, S20, S21 and S22, Vzz is under 0.005 in size, and is counted as zero."]}, "run_times": {"this_property": ["r²SCAN single point with electric field gradients (44 atoms, 100 k-points): 41 s on 16 vCPUs (AMD EPYC)."]}}